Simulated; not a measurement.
{"material": "amorphous Si₅₅Al₃₄Mg₁₁ oxide", "nominal_atomic_percent": {"Al": 12.5, "Mg": 4.04, "O": 63.24, "Si": 20.22}, "how_its_cells_were_made": "The learned potential PET-MAD-S 1.6 cooled 6 melts of about 99 atoms (starting temperature 4000 to 4200 K) at 88 to 93 K/ps, with its pressure corrected to DFT's, to 45% of their starting temperature, and then to 300 K in a few ps. VASP, in r²SCAN+rVV10 without spin, then relaxed each glass's atoms and volume at 0 K. Springs kept the hot anions from pairing. So fast a quench leaves more disorder than a real glass has, and the composition may really crystallise or unmix.", "cell": "Number 6 of 6. One cell's values scatter about the glass's.", "atoms_in_the_cell": {"Al": 12, "Mg": 4, "O": 62, "Si": 20}, "structure": {"method": "A learned potential's quench, last relaxed in r²SCAN+rVV10 by our DFT code.", "cubic_cell_side_angstrom": 10.811, "positions_angstrom": {"Al": [[6.69, 3.19, 2.93], [8.61, 0.91, 6.92], [6.75, 1.09, 9.31], [3.62, 6.8, 6.0], [3.75, 8.15, 1.62], [0.94, 6.44, 0.54], [2.26, 1.72, 3.71], [9.0, 0.07, 3.95], [1.0, 4.05, 10.31], [2.6, 9.02, 7.13], [0.31, 9.3, 0.35], [2.61, 4.63, 4.69]], "Mg": [[3.36, 3.08, 8.99], [8.69, 2.73, 10.62], [2.78, 1.45, 6.39], [2.34, 5.66, 8.16]], "O": [[3.61, 8.69, 5.58], [10.11, 9.7, 4.43], [6.1, 3.72, 6.85], [2.48, 3.35, 0.12], [8.11, 6.75, 10.74], [0.82, 1.99, 6.64], [3.06, 7.44, 7.62], [7.4, 10.69, 4.56], [1.05, 9.36, 6.5], [9.35, 1.27, 5.33], [8.01, 5.54, 5.63], [1.33, 4.83, 3.53], [2.95, 2.92, 4.8], [1.63, 9.72, 10.18], [0.92, 1.03, 9.05], [8.86, 0.22, 2.18], [3.27, 1.11, 10.22], [1.47, 3.53, 8.49], [0.11, 6.89, 2.29], [2.49, 5.43, 6.22], [3.84, 6.0, 4.27], [4.21, 4.78, 8.48], [6.87, 9.6, 0.91], [10.04, 3.78, 5.55], [2.18, 7.39, 1.4], [5.6, 4.54, 2.98], [5.41, 6.17, 6.46], [6.29, 6.89, 4.16], [10.68, 7.62, 10.55], [10.41, 3.09, 9.91], [9.45, 5.06, 3.36], [7.79, 3.29, 4.24], [7.39, 3.35, 1.25], [2.9, 8.9, 3.04], [8.85, 7.91, 8.6], [4.99, 10.15, 3.82], [0.26, 4.81, 1.11], [1.51, 5.69, 9.91], [7.28, 7.96, 6.45], [5.9, 7.81, 9.97], [5.83, 10.47, 9.49], [9.48, 2.0, 7.95], [6.66, 2.84, 9.69], [2.84, 1.53, 2.1], [0.57, 9.39, 2.02], [5.93, 5.19, 0.09], [9.27, 9.42, 0.05], [6.08, 1.57, 2.9], [8.73, 10.06, 7.24], [1.08, 7.85, 4.35], [4.83, 2.75, 0.69], [8.08, 0.85, 10.51], [2.69, 0.25, 4.7], [4.9, 6.96, 2.01], [0.54, 1.94, 3.94], [9.85, 7.79, 6.19], [6.92, 1.31, 7.52], [6.76, 5.71, 8.58], [4.27, 9.33, 0.51], [5.42, 1.43, 5.41], [2.93, 10.52, 7.98], [4.25, 2.04, 7.6]], "Si": [[3.32, 2.13, 0.72], [5.68, 9.32, 10.6], [6.84, 6.65, 5.64], [5.58, 5.01, 7.69], [2.22, 0.14, 9.37], [0.12, 8.72, 5.37], [6.02, 0.56, 4.13], [10.66, 2.28, 5.36], [6.13, 3.59, 0.24], [5.65, 2.15, 6.82], [0.08, 5.29, 2.7], [6.63, 6.39, 10.06], [8.79, 4.42, 4.72], [8.69, 8.48, 7.08], [1.25, 8.12, 2.74], [0.22, 2.35, 8.38], [5.17, 6.05, 3.28], [8.2, 10.5, 0.84], [3.53, 9.72, 4.31], [9.13, 7.85, 10.15]]}}, "density": {"method": "The volume that VASP's r²SCAN+rVV10 gave after the learned potential's quench.", "known_error": "It was 4% from the measured density (root mean square) in 45 oxide glasses and dense films.", "g_per_cm3": 2.6}, "thermal_conductivity": {"method": "Calculated by the harmonic theory of Allen and Feldman, in r²SCAN+rVV10 without spin, by our plane-wave PAW DFT code. That relaxed the cell's atoms again at its volume, to 0.003 eV/Å, and found its force constants by perturbation theory, at 500 eV and Γ. They were interpolated to 4×4×4 wavevectors, with the long-ranged forces of the Born charges. A mode's diffusivity sums its couplings to the others by the heat flux, and we gave that sum's delta function a Gaussian's standard deviation of 1.5 meV, which is four spacings of the lower half of the modes. The modes have Bose–Einstein statistics, and the structure is frozen at every temperature. Anharmonicity, the long free paths of sound waves, any electrons' heat and a film's interfaces are left out.", "known_error": "It usually reads low, and it failed its check on films. For about 55 bulk oxide glasses at room temperature, it gave a median 0.8 of the measured value, and 0.65 to 1.1 for eight in ten. About a quarter of those were measured as diffusivities, which we multiplied by our own heat capacities. For 19 oxide and nitride films the median was 0.8 too, but that range was 0.5 to 1.6, and it predicted the changes between one laboratory's films no better than assuming none. In–Zn and In–Ga–Zn oxides read 0.45 to 0.75, and no oxide of Hf or Zr could be checked. Other temperatures are nearly unchecked, and the cold values can be much lower still, as Si₃N₄'s was at 100 K.", "at_300_k_w_per_m_k": 1.02, "along_x_y_and_z_at_300_k_w_per_m_k": [0.973, 1.05, 1.04], "by_temperature_w_per_m_k": {"100 K": 0.47, "150 K": 0.681, "200 K": 0.831, "250 K": 0.941, "300 K": 1.02, "400 K": 1.13, "500 K": 1.2, "600 K": 1.24}}, "dielectric_response": {"method": "Perturbation theory in r²SCAN+rVV10 by our DFT code, on a shifted 2×2×2 mesh, with the ions' part from the harmonic modes at Γ. One soft mode can dominate that part in a cell.", "known_error": "These weren't themselves checked against measurements. In 356 oxide cells both constants were a median 2% above those of a method in VASP, whose static constant erred by about 25% against measured oxides. That one was 1.6 to 1.8 times too high for five of nine films with much La or Zr, and only 0.4 to 0.6 of the four highest measured constants, those of Nb₂O₅, SrTa₂O₆, LaLuO₃ and a bismuth borate.", "electronic_dielectric_constant": 2.42, "static_dielectric_constant": 5.44, "mean_born_charges_e": {"Al": 2.67, "Mg": 2.03, "O": -1.68, "Si": 3.2}}, "run_times": ["r²SCAN+rVV10 relaxation, perturbation theory with a field and Allen–Feldman sums in our DFT code (98 atoms): 418 s on 16 vCPUs (AMD EPYC)."]}